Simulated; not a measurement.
{"formula": "La2Pt4Ga3Sb", "space_group": "P-4m2", "property": "relaxed structure and formation energy", "method": {"name": "r²SCAN", "program": "our DFT code", "known_error": "On alloys and other crystals with few anions or none in our tests, it missed measured formation enthalpies by 0.05 eV per atom and volumes by 1.5% on average. Its competing phases and elements may have used any of our builds. Put on one zero, their energies agreed within 0.13 meV per atom in nine of ten, but about one magnetic run in fifty ended in another state."}, "notes": ["A learned potential took the relaxation's first steps, and DFT finished it. No distortion of lower symmetry was looked for, except any that an order of spins or orbitals brings, so the crystal may be unstable against one.", "The values with spin–orbit coupling rest on a further run, with no atom moved. All the others leave it out. In our tests on six compounds, our DFT code and VASP differed by 0.01 eV per atom on average in the coupling's effect on the formation energy.", "The hull is built from a list of measured and predicted phases of these elements, in the same method. Most of those were relaxed by a learned potential and then loosely by DFT, which in a few left the potential's cell as it was.", "In our tests the cohesive energies of 22 transition metals missed by 0.4 eV per atom on average, and a compound carries its elements' errors in proportion.", "The states at the Fermi level are averaged over about 0.1 eV.", "A label such as Pt1 counts that element's sites, in the structure's order.", "Our list of phases has no other structure of this formula, so none was compared."], "structure": {"cell": {"a": 4.467, "c": 10.202}, "sites": [["La", "2g", 0, 0.5, 0.2426], ["Pt", "1a", 0, 0, 0], ["Pt", "1b", 0.5, 0.5, 0], ["Pt", "2g", 0, 0.5, 0.636], ["Ga", "1c", 0.5, 0.5, 0.5], ["Ga", "2g", 0, 0.5, 0.88], ["Sb", "1d", 0, 0, 0.5]], "relaxed_in": "r²SCAN", "before_relaxation": {"source": "a calculated one from the Alexandria database", "space_group": "P-4m2", "cell": {"a": 4.432, "c": 10.529}, "sites": [["La", "2g", 0, 0.5, 0.2433], ["Pt", "1a", 0, 0, 0], ["Pt", "1b", 0.5, 0.5, 0], ["Pt", "2g", 0, 0.5, 0.6398], ["Ga", "1c", 0.5, 0.5, 0.5], ["Ga", "2g", 0, 0.5, 0.8768], ["Sb", "1d", 0, 0, 0.5]]}}, "values": {"formation_energy_eV_per_atom": -1.048, "energy_above_hull_meV_per_atom": 33, "cohesive_energy_eV_per_atom": 5.21, "band_gap_eV": 0.0, "states_at_fermi_level_per_eV_per_atom": 0.5, "unenhanced_sommerfeld_coefficient_mJ_per_K2_per_mol_of_atoms": 1.18, "density_g_per_cm3": 11.33, "volume_Å3_per_atom": 20.36, "magnetic_order": "none", "formation_energy_with_spin_orbit_eV_per_atom": -1.026, "band_gap_with_spin_orbit_eV": 0.0, "states_at_fermi_level_with_spin_orbit_per_eV_per_atom": 0.5, "dimensions_of_bonding": 3, "is_polar": false, "nearest_neighbours_Å": {"Pt–Ga": 2.49, "Pt–Sb": 2.63, "La–Pt": 3.33}, "neighbours": {"La": "8 Pt (4 at 3.33 and 4 at 3.39 Å), 6 Ga (4 at 3.40 and 2 at 3.45 Å) and 2 Sb at 3.45 Å", "Pt1 and Pt2": "4 Ga at 2.55 Å, 4 Pt at 3.16 Å and 4 La at 3.33 Å", "Pt3": "3 Ga (1 at 2.49 and 2 at 2.63 Å), 2 Sb at 2.63 Å and 4 La at 3.39 Å", "Ga1": "4 Pt at 2.63 Å, 4 Sb at 3.16 Å and 4 La at 3.45 Å [distorted cuboctahedron]", "Ga2": "5 Pt (1 at 2.49 and 4 at 2.55 Å) and 4 La at 3.40 Å", "Sb": "4 Pt at 2.63 Å, 4 Ga at 3.16 Å and 4 La at 3.45 Å [distorted cuboctahedron]"}, "shortest_distances_of_other_pairs_Å": {"Ga–Ga": 4.0}, "lowest_mixture_of_other_formulas": [{"formula": "LaPt2Ga2", "space_group": "P4/nmm", "share_of_atoms": 0.5, "formation_energy_eV_per_atom": -1.074, "structure_is_by_analogy": true}, {"formula": "LaPtSb", "space_group": "P6_3mc", "share_of_atoms": 0.3, "formation_energy_eV_per_atom": -1.339, "structure_is_by_analogy": true}, {"formula": "PtGa", "space_group": "P6_3/mmc", "share_of_atoms": 0.2, "formation_energy_eV_per_atom": -0.708, "structure_is_from": "Alexandria"}], "energy_above_that_mixture_meV_per_atom": 33}, "notes_on_the_results": {"notes": ["The formation energy is relative to double hcp La, fcc Pt, α-Ga and rhombohedral Sb.", "No lower state came from starting with parallel or opposed spins."]}, "run_times": {"relaxation_and_ground_state": ["The learned potential PET-MAD, first guess at the structure, which DFT may not use (10 atoms): 10 s on 4 vCPUs (AMD EPYC).", "Our DFT code, r²SCAN single point, 8 runs (10 atoms): from 12 s (192 k-points, light settings) to 39 s (192 k-points, spin-polarised, light settings) on 4 vCPUs (AMD EPYC), summing to 2.8 min.", "Our DFT code, r²SCAN single point, 4 runs (20 atoms, spin-polarised, light settings): from 19 s (98 k-points) to 31 s (96 k-points) on 16 vCPUs (AMD EPYC), summing to 96 s.", "Our DFT code, r²SCAN relaxation (10 atoms, 196 k-points, 6 steps): 13 s on 16 vCPUs (AMD EPYC).", "Our DFT code, r²SCAN single point with band energies (10 atoms, 256 k-points, bands at 115 k-points): 18 s on 16 vCPUs (AMD EPYC).", "Our DFT code, r²SCAN single point with density of states (10 atoms, 147 k-points, 1,176-point k-mesh for the density of states): 14 s on 16 vCPUs (AMD EPYC).", "Our DFT code, r²SCAN+SOC single point with density of states (10 atoms, 147 k-points, 1,176-point k-mesh for the density of states): 39 s on 16 vCPUs (AMD EPYC).", "Together these used 60 vCPU-minutes."]}}